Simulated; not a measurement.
{"property": "segregation of a dopant, solute or vacancy to a planar fault", "host": "Cu", "host_structure": "fcc", "fault": "coherent twin boundary on (1 1 1)", "guest": "Mo on a site of Cu", "series": ["Guests on sites of Cu at the coherent twin boundary on (1 1 1) in fcc Cu"], "definition": "A segregation energy is that of the cell with the guest at a site, less that with it at the reference, 8.3 Å from the fault's middle. A negative one means that the fault binds the guest.", "method": "r²SCAN, with plane waves and PAW, in a fixed periodic cell of 192 sites, in which the faults lie 17 Å apart and the guest 8.8 Å from its images. The learned potential PET-MAD, which knows no charge, relaxed 15 starts, with the guest or its neighbours pushed off each site. r²SCAN relaxed every atom, from each ideal site, keeping each start's symmetry. The plane waves faded out smoothly about a cutoff of 450 eV, with Gaussian smearing of 0.2 eV, and energies are taken to zero width. It was relaxed on 4×4×1 k-points, and its energy is on 7×7×2. The DFT code's search for lower electronic states ran on each final structure, on the coarser mesh, and included magnetic ones. PBEsol and RPBE repeated the main sites as single points on r²SCAN's structures, at 360 and 360 eV. The structures were scaled by 0.997 for PBEsol and 1.027 for RPBE, which brings the pure host to that functional's own volume. There is no spin–orbit coupling, and no vibration or temperature. Neighbours are listed out to 3.08 Å, or to 1.22 times the nearest one's distance if that is more.", "known_errors": "No segregation energy has been checked directly. The changes that they imply in an intrinsic fault's energy missed their check against four measured alloys of Cu and Ag, with 5 to 10% of solute: all fell, as measured, but the median error was 75% (8 mJ/m²), and the three of Cu fell too far. Wider or longer cells, or denser k-meshes, moved the energies of ten substitutional solutes in nonmagnetic elemental metals by 0.005 eV (5%) on average, and at most by 0.02. Larger cells weren't tried in compounds. A search with three times the starts and no symmetry changed one of 13 cases drawn at random, none of them an interstitial, by over 0.01 eV. That was Ni in TiN, by 0.06, which can leave its site in several directions. A metal's expansion is an estimate, corrected by the finer mesh's stress and a guessed stiffness, and can differ by 0.05 Å from its relaxed structure's.", "segregation_energy_on_the_site_nearest_the_fault's_middle_eV": {"r2SCAN": 0.076, "PBEsol": 0.064, "RPBE": 0.065}, "agreement": "The methods agree on the sign. They span 0.012, or 18% of their mean size.", "lowest_site_near_the_fault": {"height_ang": -4.13, "segregation_energy_eV": {"r2SCAN": -0.01, "PBEsol": -0.012, "RPBE": -0.004}}, "sites": [{"height_ang": 0.0, "segregation_energy_eV": {"r2SCAN": 0.076, "PBEsol": 0.064, "RPBE": 0.065}, "r2SCAN": {"without_the_guest": {"stacking": "hexagonal", "neighbours_ang": "12 Cu at 2.530", "bader_charge_e": 0.0}, "neighbours_ang": "6 Cu at 2.567, 6 Cu at 2.586", "move_off_the_site_ang": 0.0, "bader_charge_e": 0.57, "segregation_on_the_coarser_mesh_eV": 0.101}}, {"height_ang": -2.07, "segregation_energy_eV": {"r2SCAN": 0.01, "PBEsol": 0.01, "RPBE": 0.01}, "r2SCAN": {"without_the_guest": {"stacking": "cubic", "neighbours_ang": "9 Cu at 2.528, 3 Cu at 2.532", "bader_charge_e": 0.0}, "neighbours_ang": "6 Cu at 2.567, 6 Cu at 2.576", "move_off_the_site_ang": 0.0, "bader_charge_e": 0.56, "segregation_on_the_coarser_mesh_eV": 0.019}}, {"height_ang": -4.13, "segregation_energy_eV": {"r2SCAN": -0.01, "PBEsol": -0.012, "RPBE": -0.004}, "r2SCAN": {"without_the_guest": {"stacking": "cubic", "neighbours_ang": "12 Cu at 2.528", "bader_charge_e": 0.0}, "neighbours_ang": "6 Cu at 2.568, 6 Cu at 2.576", "move_off_the_site_ang": 0.0, "bader_charge_e": 0.56, "segregation_on_the_coarser_mesh_eV": 0.003}}, {"height_ang": -6.2, "segregation_energy_eV": {"r2SCAN": -0.007}, "r2SCAN": {"without_the_guest": {"stacking": "cubic", "neighbours_ang": "12 Cu at 2.528", "bader_charge_e": 0.0}, "neighbours_ang": "6 Cu at 2.568, 6 Cu at 2.576", "move_off_the_site_ang": 0.0, "bader_charge_e": 0.56, "segregation_on_the_coarser_mesh_eV": 0.007}}, {"height_ang": -8.26, "role": "the reference", "stands_at_eV": 0.0, "r2SCAN": {"without_the_guest": {"stacking": "cubic", "neighbours_ang": "12 Cu at 2.528", "bader_charge_e": 0.0}, "neighbours_ang": "6 Cu at 2.568, 6 Cu at 2.576", "move_off_the_site_ang": 0.0, "bader_charge_e": 0.56}}], "change_in_the_fault's_energy_for_each_percent_of_those_sites_mJ_per_m2": {"about": "It's an estimate for dilute guests spread at random, with no segregation. One part sums the energies on the 5 atomic planes of Cu nearest the fault, and is uncertain by about 1.0, from the reference alone. The other is from the fault's own stress, as each per cent changes the lattice by +0.164%, taken as alike along all axes.", "r2SCAN": 2.5, "its_parts": {"from_the_sites": 2.2, "from_the_lattice": 0.3}}, "relaxation_volume_at_the_reference_from_the_cell's_pressure_r2SCAN_ang3": 5.6, "clean_fault_r2SCAN": {"energy_mJ_per_m2": 24.3, "expansion_along_the_normal_ang": 0.01, "volume_for_each_site_ang3": 11.43}, "perfect_crystal_r2SCAN": {"space_group": "Fm-3m (225)", "unstrained_cell_to_which_the_indices_refer": {"a_ang": 3.576, "b_ang": 3.576, "c_ang": 3.576, "alpha": 90.0, "beta": 90.0, "gamma": 90.0}, "bulk_modulus_at_fixed_shape_and_sites_GPa": 162}, "structures_r2SCAN": {"about": "The atoms are those nearest the guest, in Å from it, with z along the fault's normal.", "cell_ang": [[7.585, -4.379, 0.0], [0.0, 8.759, 0.0], [0.0, 0.0, 33.043]], "at_a_height_of_0.0_ang": ["Mo 0.000 0.000 0.000", "Cu 1.300 2.213 0.000", "Cu 2.567 0.019 0.000", "Cu -1.267 -2.233 0.000", "Cu 1.267 -2.233 0.000", "Cu -2.567 0.019 0.000", "Cu -1.300 2.213 0.000", "Cu -1.284 0.741 -2.119", "Cu -1.284 0.741 2.119", "Cu 0.000 -1.483 -2.119", "Cu 0.000 -1.483 2.119", "Cu 1.284 0.741 -2.119", "Cu 1.284 0.741 2.119", "Cu -2.514 -1.451 -2.068", "Cu -2.514 -1.451 2.068", "Cu 2.514 -1.451 -2.068", "Cu 2.514 -1.451 2.068", "Cu 0.000 2.903 -2.068", "Cu 0.000 2.903 2.068", "Cu -3.776 -2.180 0.000", "Cu 0.000 4.360 0.000", "Cu 3.776 -2.180 0.000", "Cu -2.544 2.924 -2.081", "Cu -2.544 2.924 2.081", "Cu 1.261 -3.665 -2.081", "Cu 1.261 -3.665 2.081", "Cu -1.265 -0.730 -4.161", "Cu -1.265 -0.730 4.161", "Cu 0.000 1.460 -4.161", "Cu 0.000 1.460 4.161"], "at_the_reference": ["Mo 0.000 0.000 0.000", "Cu 1.284 2.224 0.000", "Cu 2.568 0.000 0.000", "Cu -1.284 -2.224 0.000", "Cu 1.284 -2.224 0.000", "Cu -2.568 0.000 0.000", "Cu -1.284 2.224 0.000", "Cu 1.286 0.742 -2.105", "Cu -1.286 -0.742 2.105", "Cu 1.286 -0.742 2.105", "Cu 0.000 -1.484 -2.105", "Cu 0.000 1.484 2.105", "Cu -1.286 0.742 -2.105", "Cu 2.521 1.456 2.069", "Cu -2.521 -1.456 -2.069", "Cu 0.000 -2.911 2.069", "Cu 2.521 -1.456 -2.069", "Cu -2.521 1.456 2.069", "Cu 0.000 2.911 -2.069", "Cu 3.793 2.190 0.000", "Cu 0.000 4.379 0.000", "Cu 3.793 -2.190 0.000", "Cu 2.540 -2.925 2.075", "Cu 1.263 -3.662 -2.075", "Cu -1.263 3.662 2.075", "Cu -2.540 2.925 -2.075", "Cu 1.264 0.730 4.150", "Cu -1.264 -0.730 -4.150", "Cu 0.000 -1.460 4.150", "Cu 1.264 -0.730 -4.150"]}, "run_times": ["r²SCAN relaxation of the perfect crystal, in the DFT code (1 atoms): 12 s on 8 vCPUs (AMD EPYC).", "r²SCAN relaxation of a fault, with single points of it and of the perfect crystal, in the DFT code, in which at least one calculation stopped for want of memory (16 atoms): 551 s on 16 vCPUs (AMD EPYC).", "a search of a guest's sites and forms on the learned potential PET-MAD (192 atoms): 80 s on 16 vCPUs (AMD EPYC).", "r²SCAN runs of the wide cell without a guest, in the DFT code, 2 runs (192 atoms): 60 to 359 s each on 16 vCPUs (AMD EPYC).", "r²SCAN relaxation and single point of a guest at one site, in the DFT code, 4 runs (192 atoms): 1,731 to 4,238 s each on 16 vCPUs (AMD EPYC).", "r²SCAN relaxation and single point of a guest at one site, in the DFT code (192 atoms): 1,872 s on 32 vCPUs (AMD EPYC).", "PBEsol search for the perfect crystal's volume, in the DFT code (1 atoms): 4 s on 8 vCPUs (AMD EPYC).", "PBEsol single points on r²SCAN's structures, in the DFT code, 4 runs (192 atoms): 715 to 1,210 s each on 16 vCPUs (AMD EPYC).", "RPBE search for the perfect crystal's volume, in the DFT code (1 atoms): 6 s on 8 vCPUs (AMD EPYC).", "RPBE single points on r²SCAN's structures, in the DFT code, 4 runs (192 atoms): 465 to 1,299 s each on 16 vCPUs (AMD EPYC)."]}